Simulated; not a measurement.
{"formula": "Nb3WSe8", "space_group": "Cm", "property": "one free layer's structure and bands, and the energy to peel it off the crystal", "method": {"name": "r²SCAN+rVV10", "program": "dft", "known_error": "Layers with moments or a Hubbard U are all but untested against measurement, and in our tests of r²SCAN+rVV10 on others its exfoliation energies lay within the wide scatter of measurements for three crystals and 35% under the one measurement for a fourth, and of gapless layers only graphene has been compared, whose work function it put 0.3 eV too low."}, "notes": ["The layer's values leave out spin–orbit coupling.", "The free layer keeps the order of spins that it has within the crystal, and no other was tried.", "r²SCAN can give a metal moments that the real one lacks, so the layer's may be false, and so may the bands that it has with them.", "The shortest contact between the crystal's layers is Se–Se.", "The layer was relaxed with about 14 Å of vacuum between its images, keeping its symmetry, and wasn't tested for distortions or unstable vibrations. Its cell is converged to about 0.3% by its stress, with any steps made between relaxations in fixed cells.", "The space group and the ground state are the bulk crystal's, as are the sizes of the errors in the later notes, though their warnings about the method hold for the layer too.", "The remaining notes are on the crystal's structure and ground state.", "r²SCAN+rVV10 can give a metal moments that are too large, or that the real one lacks, and can choose the wrong order."], "caution": "The crystal's structure or ground state is in some doubt; see the notes after the results.", "structure": {"free_layer": {"layer_group_in_its_standard_setting": "pm2m", "cell": {"a": 3.424, "b": 11.875, "gamma": 90.0}, "columns": ["element", "x", "y", "height_Å", "moment_within_its_sphere_μB"], "atoms": [["Nb", 0.0, 0.0384, 0.0, 0.35], ["Nb", 0.0, 0.5519, 0.0, -0.06], ["Nb", 0.5, 0.2969, 0.0, 0.51], ["W", 0.5, 0.8034, 0.0, -0.18], ["Se", 0.5, 0.961, -1.7, -0.01], ["Se", 0.5, 0.4656, -1.669, 0.0], ["Se", 0.0, 0.2105, -1.667, -0.01], ["Se", 0.0, 0.7202, -1.636, 0.0], ["Se", 0.0, 0.7202, 1.636, 0.0], ["Se", 0.0, 0.2105, 1.667, -0.01], ["Se", 0.5, 0.4656, 1.669, 0.0], ["Se", 0.5, 0.961, 1.7, -0.01]], "relaxed_in": "r²SCAN+rVV10"}, "bulk_crystal": {"cell": {"a": 13.05, "b": 3.424, "c": 11.875, "beta": 98.8}, "sites": [["Nb", "2a", 0, 0, 0], ["Nb", "2a", 0.0009, 0, 0.4863], ["Nb", "2a", 0.5, 0, 0.7412], ["W", "2a", 0.5008, 0, 0.2374], ["Se", "2a", 0.1284, 0, 0.3406], ["Se", "2a", 0.129, 0, 0.8498], ["Se", "2a", 0.3694, 0, 0.0566], ["Se", "2a", 0.3716, 0, 0.5511], ["Se", "2a", 0.6301, 0, 0.5953], ["Se", "2a", 0.6313, 0, 0.0999], ["Se", "2a", 0.8713, 0, 0.8064], ["Se", "2a", 0.8738, 0, 0.298]], "relaxed_in": "r²SCAN+rVV10", "starting_structure": "a calculated one from the Materials Project"}}, "values": {"exfoliation_energy_meV_per_Å2": 23.6, "exfoliation_energy_meV_per_atom": 80, "layer_band_gap_eV": 0.0, "layer_gap_of_one_spin_eV": 0.45, "layer_work_function_eV": 5.6, "layer_magnetic_order": "ferromagnetic", "layer_net_moment_μB_per_formula_unit": 1.0, "layer_thickness_between_outermost_nuclei_Å": 3.4, "layer_strain_when_freed_percent": 0.0, "layer_spacing_in_the_crystal_Å": 6.45, "shortest_contact_between_layers_Å": 3.64}, "ground_state": {"method": "r²SCAN+rVV10", "program": "dft", "energy_above_hull_meV_per_atom": 9, "magnetic_order": "ferromagnetic", "kind_of_order_is_decided_in_this_method": false}, "notes_on_the_results": {"notes": ["The layer's bands touch or nearly do, so in this method any gap is under 0.05 eV.", "Those are one spin's bands, and the other spin has a gap.", "The remaining notes are on the crystal's structure and ground state.", "The magnetic order is undecided, since the lowest states are too close to rank with confidence."]}, "run_times": {"this_property": ["r²SCAN+rVV10 single point, 4 runs (12 atoms, 880 k-points, spin-polarised): 99 s to 4.1 min each on 16 vCPUs (AMD EPYC), summing to 11 min.", "r²SCAN+rVV10 single point (12 atoms, 80 k-points, spin-polarised, cell with vacuum): 94 s on 4 vCPUs (Intel Xeon 6975P-C).", "r²SCAN+rVV10 single point, 3 runs (12 atoms, 880 k-points, spin-polarised): 8 s each on one H100 GPU, summing to 25 s.", "r²SCAN+rVV10 relaxation in a fixed cell, 2 runs (12 atoms, 80 k-points, spin-polarised, cell with vacuum, 5 steps): 5 s each on one H100 GPU.", "r²SCAN+rVV10 relaxation in a fixed cell (12 atoms, 80 k-points, spin-polarised, cell with vacuum, 6 steps): 60 s on 16 vCPUs (AMD EPYC).", "r²SCAN+rVV10 single point (12 atoms, 80 k-points, spin-polarised, cell with vacuum): 31 s on 16 vCPUs (AMD EPYC).", "r²SCAN+rVV10 single point with band energies, 3 runs (12 atoms, 80 k-points, spin-polarised, cell with vacuum): from 45 s (bands at 28 k-points) to 89 s (bands at 101 k-points) on 16 vCPUs (AMD EPYC), summing to 3.4 min.", "Together these used 4.3 vCPU-hours and 36 s of an H100."]}}